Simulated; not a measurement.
{"formula": "W5B21", "space_group": "P6_3/m", "property": "relaxed structure and ground state", "method": {"name": "optB88-vdW", "program": "VASP 6.6.1", "in_general": "The crystal is relaxed with density functional theory in VASP, a plane-wave PAW code, using optB88-vdW, a nonlocal van der Waals functional, with spin. DFT starts from a learned potential's guess (PET-MAD or PET-OMat) where that lies near the starting structure, and from the starting structure too where the guess goes far. A few collinear magnetic orders are tried wherever a moment survives, and the relaxation keeps the starting symmetry unless such an order lowers it. All this is at 0 K, for perfectly ordered crystals, without zero-point energy, spin–orbit coupling or a Hubbard U. VASP gives the energies, forces and stresses, and our own optimiser moves the atoms and the cell, with the stress corrected for the finite cutoff.", "caveats": ["The compound usually called WB₄ is really about WB₄.₂, with triangles of B in place of a third of the W on one site, at random. This is an ordered model of it. Stoichiometric WB₄, made under high pressure, is calculated apart."]}, "values": {"volume_Å3_per_atom": 8.62, "density_g_per_cm3": 8.49, "formation_energy_eV_per_atom": -0.204, "band_gap_eV": 0.0, "magnetic_order": "none"}, "structure": {"cell": {"a": 8.992, "c": 6.4}, "sites": [["W", "2a", 0, 0, 0.25], ["W", "2c", "1/3", "2/3", 0.25], ["W", "6h", -0.0005, 0.3359, 0.25], ["B", "6h", 0.5479, 0.3372, 0.25], ["B", "12i", 0.1109, 0.2226, 0.0017], ["B", "12i", 0.1108, 0.5538, -0.0057], ["B", "12i", 0.2197, 0.4436, -0.0045]], "relaxed_in": "optB88-vdW", "starting_structure": "a guess, made by ordering the partly filled sites of the structure that Lech et al. measured in 2015", "before_relaxation": {"space_group": "P6_3/m", "cell": {"a": 9.008, "c": 6.336}, "sites": [["W", "2a", 0, 0, 0.25], ["W", "2c", "1/3", "2/3", 0.25], ["W", "6h", 0, 0.3333, 0.25], ["B", "6h", 0.5479, 0.3333, 0.25], ["B", "12i", 0.1106, 0.2211, 0], ["B", "12i", 0.1122, 0.5561, 0], ["B", "12i", 0.2228, 0.4455, 0]]}}, "notes_on_the_results": {"notes": ["Relaxed W₅B₂₁: space group P6_3/m, 52 atoms in the primitive cell, 8.62 Å³ per atom, 8.49 g/cm³", "Neighbours: W1 and W2 have 12 B at 2.35 to 2.38 Å and 3 W at 2.99 to 3.02 Å. W3 has 14 B at 2.32 to 2.65 Å and 2 W at 2.99 and 3.02 Å. B1 has 6 B (2 at 1.82, 2 at 1.85 and 2 at 1.88 Å) and 2 W at 2.58 and 2.65 Å. B2 has 3 B (1 at 1.72 and 2 at 1.73 Å) and 4 W at 2.35 to 2.38 Å. B3 and B4 have 4 B at 1.71 to 1.85 Å and 3 W at 2.32 to 2.38 Å.", "Formation energy: −0.204 eV per atom, from bcc W (space group Im-3m) and α-rhombohedral B (space group R-3m).", "Magnetism: no moments survive from a start with parallel spins.", "Band gap (optB88-vdW): none, so it is a metal. The density of states at the Fermi level, averaged over about 0.1 eV, is 0.13 per eV per atom."]}, "run_times": {"this_calculation": ["The learned potential PET-MAD, first guess at the structure, which DFT may not use (52 atoms): 17 s on 4 vCPUs (Intel Xeon).", "VASP, optB88-vdW single point, 2 runs (52 atoms): 4.4 min (12 k-points, spin-polarised, light settings) and 7.3 min (175 k-points) on 32 vCPUs (Intel Xeon).", "The learned potential PET-OMat, finite-difference Hessian to precondition DFT's relaxation, 2 runs (52 atoms): 10 to 19 s each on 4 vCPUs (AMD EPYC).", "VASP, optB88-vdW relaxation, 2 runs (52 atoms): 15 min (80 k-points, 5 steps) and 22 min (175 k-points, 3 steps) on 32 vCPUs (AMD EPYC).", "VASP, optB88-vdW single point with band energies (52 atoms, 150 k-points, bands at 40 k-points): 11 min on 32 vCPUs (AMD EPYC).", "Together these used 32 vCPU-hours."]}}